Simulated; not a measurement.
{"fragment": "N2", "formula": "N2", "covered_by": "NH*, 4 in the cell, or 4.0 a nm²", "face": "Rh(111)", "about": "Part of a network of reactions for the thermal atomic layer deposition of Rh on itself. The slab was cut from the crystal at rev-vdW-DF2's lattice (a = 3.811 Å), and is 6.6 Å thick, with its lowest 50% of atoms held. In rev-vdW-DF2's tests of this slab with Cl, CO and an adatom, a finer k-mesh than the energies' moved an energy of adsorption by up to 0.01 eV (0.6%), a wider cell (where the site was the same) by 0.04 eV (2.1%), and more held layers by 0.06 eV (3.0%), where the percentages are of those energies' mean size. The clean slab has no moment in rev-vdW-DF2, but r²SCAN+rVV10 has a magnetic state that is 3 meV an atom lower, which isn't used.", "method": "Plane-wave PAW DFT in our DFT code. rev-vdW-DF2 made the structures and vibrations, from starts that learned potentials proposed, and r²SCAN+rVV10, optB88-vdW and RPBE are single points on those structures. optB88-vdW is close kin to rev-vdW-DF2, so their agreement shows little. RPBE has no dispersion, so it binds large fragments too weakly, to the slab and to each other. A star marks what is adsorbed. Energies are electronic, with no zero-point energy unless they say so. PET-MAD ran with D3 dispersion. The slab is Rh64, with its lowest 32 atoms held, in a cell of 1.01 nm² by 22.5 Å, with a dipole correction. Its k-mesh is 2×2 shifted for structures and 3×3 shifted for energies, which are extrapolated from a Gaussian smearing of 0.2 eV. Each energy had a search for lower electronic states. rev-vdW-DF2's also tested for a magnet, and the other methods have spin only where it found one. In a bond or a structure the slab's atoms are marked (s) and the layer's (l), and z is from the slab's highest atom under the layer alone. Atoms count as bonded within 1.22 times the sum of their covalent radii plus 0.1 Å, and hollows of different stacking aren't told apart. Wavenumbers are with the slab held still, so by the reduced mass the stretch of a bond to one of its atoms is too low, by up to about half where that atom is much the lighter. The layer is held still too, so the stretch of a heavy atom's bond to one of its light atoms can be several times too low. The layer's copies are spectators, and whatever the equation names is added to them. Every structure has that same count, which stay whole on the slab but are arranged anew, and its energy is taken against the layer alone, as its own search arranged it, which needn't be the lowest way. What is added can squeeze the spectators into the rest of a small cell, which can cost more than on a wide face at this coverage. Only a metal atom that is added, bare or in a complex, may bond to spectators, and not if one of its ligands is their like. Any other bond to one counts as another species, and so as another step. Whether such a layer would form, or last at a process's temperature, isn't tested here.", "the_layer_alone_in_rev-vdW-DF2": {"copies_by_their_bonds": {"N to 3 Rh": 4}}, "known_errors": ["Against 9 binding energies of H, O and small molecules on Ru, Rh and Ir, derived from measurements, the mean absolute error was 0.33 eV (29% of the mean size) in rev-vdW-DF2, 0.49 (43%) in r²SCAN+rVV10, 0.33 (29%) in optB88-vdW and 0.29 (25%) in RPBE. In rev-vdW-DF2, all of them were too strong. RPBE's error is mostly that of NH₃ and two alkanes, which it binds too weakly or not at all. In rev-vdW-DF2, 7 differences between them of over 0.2 eV (0.61 on average) were 25% off, and 100% had the right sign. So rev-vdW-DF2 missed our pass mark (0.2 eV and 25%, with differences under 50% off and 85% right in sign). Trends between faces are barely tested. No measured case had a halogen, a precursor or a large ligand, or was on Mo or a compound.", "That check is of clean faces. Among spectators only two values were checked, water's binding among O on Ru and CO's barrier to burning among O on Rh (with 0.44 of a layer, against the measured 0.5), and the mean absolute error was 0.18 eV (20% of the mean size) in rev-vdW-DF2, 0.33 (37%) in r²SCAN+rVV10, 0.18 (21%) in optB88-vdW and 0.27 (30%) in RPBE. These are too few for a pass.", "A lower arrangement may exist. A fragment that is no step's reactant has seldom had such a start.", "Of 161 random states and tops on covered faces, a search twice as long from another seed found one lower by over 0.1 eV for 29 (18%), by 1.12 eV at most, and only a higher one for 25. It found one for 1 of the 2 that had none.", "In 14 random cases with no spin in the narrower cells, VASP's r²SCAN+rVV10 gave the saddles' heights over their two ends within 0.008 eV of this program's on average (1.0% of their mean size), and 0.04 eV at worst."], "search": "The learned potential PET-MAD relaxed 56 starts, and then 32 changes to the lowest. Another learned potential relaxed the lowest again. DFT relaxed 3 of the proposed structures.", "reaction": "N2(g) → N2*", "its_energy_eV": {"covered": {"rev-vdW-DF2": -0.56, "r²SCAN+rVV10": -0.68, "optB88-vdW": -0.56, "RPBE": -0.09, "range": "0.59 eV, 125% of their mean size (0.12 eV without RPBE)", "signs": "agree"}, "clean": {"rev-vdW-DF2": -0.64, "r²SCAN+rVV10": -0.76, "optB88-vdW": -0.63, "RPBE": -0.21}}, "rise_from_the_clean_face_eV": {"rev-vdW-DF2": 0.07, "r²SCAN+rVV10": 0.08, "optB88-vdW": 0.07, "RPBE": 0.12, "range": "0.05 eV, of values near zero (0.01 eV without RPBE)", "signs": "agree"}, "in_rev-vdW-DF2": {"bonded": "N to 1 Rh", "bonded_on_the_clean_face": "N to 1 Rh", "bonds_to_the_slab_Å": {"N2–Rh(s)": [1.92]}, "own_bonds_Å": {"N1–N2": 1.12}, "bader_charge_e": -0.22, "bader_charges_e": {"N1": 0.01, "N2": -0.23}, "work_function_eV": {"the_layer_alone": 4.18, "with_it": 4.35}, "wavenumbers_cm-1": "64 68 333 340 345 2134", "to_the_nearest_spectators_Å": ["N2–N(l) 3.24", "N2–N(l) 4.16", "N2–N(l) 4.16"], "structure_Å": "N1 0.00 0.00 3.12; N2 0.00 0.00 2.00; Rh(s) 0.00 0.00 0.08; N(l) -2.72 1.57 1.19; N(l) 3.99 0.81 1.17; N(l) 1.30 -3.86 1.17"}, "run_times": ["a search for a fragment's layers with the learned potential PET-MAD (104 atoms): 1,187 s on 16 vCPUs (AMD EPYC).", "anneals by molecular dynamics, and relaxations with a learned potential, and not DFT (72 atoms): 93 s on one shared H100.", "relaxations with a learned potential, and not DFT, 2 runs (72 to 74 atoms): 1 s each on one shared H100.", "rev-vdW-DF2 relaxation of a slab in our DFT code, 7 runs (72 to 74 atoms): 35 to 46 s each on 16 vCPUs (AMD EPYC).", "rev-vdW-DF2 single point on a slab in our DFT code, with a search for lower electronic states, 3 runs (72 to 74 atoms): 18 to 212 s each on 16 vCPUs (AMD EPYC).", "a search for a fragment's poses with the learned potential PET-MAD (66 atoms): 75 s on 16 vCPUs (AMD EPYC).", "a search for a fragment's poses among spectators with the learned potential PET-MAD (74 atoms): 134 s on 16 vCPUs (AMD EPYC).", "r²SCAN+rVV10 single point on a slab in our DFT code, with a search for lower electronic states, 2 runs (72 to 74 atoms): 89 to 114 s each on 16 vCPUs (AMD EPYC).", "optB88-vdW single point on a slab in our DFT code, with a search for lower electronic states, 2 runs (72 to 74 atoms): 37 to 45 s each on 16 vCPUs (AMD EPYC).", "RPBE single point on a slab in our DFT code, with a search for lower electronic states, 2 runs (72 to 74 atoms): 25 to 32 s each on 16 vCPUs (AMD EPYC).", "rev-vdW-DF2 force constants of an adsorbate by finite differences in our DFT code (74 atoms): 134 s on 16 vCPUs (AMD EPYC)."]}